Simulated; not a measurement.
{"formula": "Au3In2Sn", "space_group": "Immm", "property": "orbital make-up of the electronic states", "method": {"name": "r²SCAN, with Löwdin's projections of the states", "program": "our DFT code", "known_error": "In our tests on 61 crystals, our DFT code and VASP agreed within 0.05 eV on a centre and 1 point on a share nine times in ten, but another choice of orbitals often changes a share by 10 to 60% of itself, and typically moves a centre by 0.1 eV, or by 0.3 for an early metal's d and 0.7 for a metal's p."}, "notes": ["Our DFT code projects the states on free atoms' orbitals, made orthogonal by Löwdin's method, and our own script averages over energy, so counts and shares are approximate.", "A shell's centre is the mean energy of the middle 80% of its filled states, over all its element's atoms, and its marks are the means around their 10% and 90% points. Its count includes its share of the bonds, so a formally empty shell has one too.", "Energies are from the Fermi level, and states are counted down to −12 eV, or −17 for In 5s, In 5p, Sn 5s and Sn 5p. A shell may have gaps between its marks, so its centre is a mean and needn't be a level. Weight in a distant band can pull a mark far out, and the centre too.", "Densities of states are of both spins, and are converged to about 5%, except beside narrow peaks and in dips. Those at the Fermi level are averaged over about 0.1 eV, so beside a steep edge they take in its tail.", "The rest of the states lies in shells that aren't named, such as most elements' outer s, or in no orbital, as between the atoms. Most metals' empty p shells aren't projected on, so their neighbours' counts and shares take in part of that weight.", "These states are calculated without spin–orbit coupling, which would split Au 5d, In 5p and Sn 5p."], "structure": {"cell": {"a": 3.957, "b": 5.692, "c": 12.228}, "sites": [["Au", "2a", 0, 0, 0], ["Au", "4i", 0, 0, 0.3335], ["In", "4j", 0.5, 0, 0.167], ["Sn", "2d", 0.5, 0, 0.5]], "relaxed_in": "r²SCAN", "starting_structure": "a calculated one from the Alexandria database"}, "values": {"filled_shells": {"Au 5d": {"electrons_per_atom": 9.6, "centre_eV": -4.78, "lower_mark_eV": -5.8, "upper_mark_eV": -3.8}, "In 5s": {"electrons_per_atom": 1.5, "centre_eV": -5.11, "lower_mark_eV": -7.9, "upper_mark_eV": -0.9}, "In 5p": {"electrons_per_atom": 1.8, "centre_eV": -3.74, "lower_mark_eV": -7.4, "upper_mark_eV": -0.6}, "Sn 5s": {"electrons_per_atom": 1.7, "centre_eV": -6.99, "lower_mark_eV": -9.5, "upper_mark_eV": -1.6}, "Sn 5p": {"electrons_per_atom": 2.5, "centre_eV": -3.49, "lower_mark_eV": -6.6, "upper_mark_eV": -0.5}}, "states_at_the_fermi_level_per_eV_per_atom": 0.36, "mean_states_per_eV_per_atom_in_ranges_from_the_fermi_level": {"−1.5 to 0 eV": 0.34, "−0.3 to 0 eV": 0.36, "0 to 0.3 eV": 0.39, "0 to 1.5 eV": 0.41}, "shares_at_the_fermi_level_percent": {"In 5p": 34, "Sn 5p": 26, "In 5s": 12, "Au 5d": 10, "Sn 5s": 4, "the rest": 14}, "states_at_the_fermi_level_per_eV_per_atom_of_its_element": {"Au 5d": 0.074, "In 5s": 0.13, "In 5p": 0.37, "Sn 5s": 0.086, "Sn 5p": 0.57}}, "ground_state": {"method": "r²SCAN", "program": "our DFT code", "energy_above_hull_meV_per_atom": 60, "magnetic_order": "none"}, "notes_on_the_results": {"notes": ["Within 1.5 eV of the Fermi level the density of states, per eV and atom and averaged over about 0.1 eV, is highest (0.43) at the upper end of that range. Within 1.5 eV of the Fermi level it is lowest (0.31) at −1.30 eV."]}, "run_times": {"this_property": ["Our DFT code, r²SCAN single point with density of states (6 atoms, 10×10×10 k-mesh, 17×17×17 k-mesh for the density of states): 48 s on 16 vCPUs (Intel Xeon)."]}}